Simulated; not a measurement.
{"formula": "Rh5IrPt2", "space_group": "I4/mmm", "property": "electric field gradients and quadrupole couplings", "method": {"name": "r²SCAN", "program": "dft", "known_error": "These runs use's own PAW data, which differ from the ground state's."}, "notes": ["The gradients are for atoms at rest. Vzz is the tensor's principal value of largest size. A coupling is the size of eQVzz/h, for the isotope's tabulated quadrupole moment Q (Stone, IAEA, INDC(NDS)-0833, 2021). A site's number counts its element's sites in the structure's order.", "Spin–orbit coupling is left out, which can move the gradients at and beside Ir and Pt. In our tests it moved some heavy elements' by next to nothing, and Bi's in Bi₂Se₃ by over half.", "We haven't compared a gradient at Pt with measurement, so the known error doesn't cover it."], "caution": "Some of these results are doubtful; see the notes after them.", "structure": {"cell": {"a": 3.833, "c": 15.425}, "sites": [["Rh", "2a", 0, 0, 0], ["Rh", "8g", 0, 0.5, 0.1204], ["Ir", "2b", 0, 0, 0.5], ["Pt", "4e", 0, 0, 0.2492]], "relaxed_in": "r²SCAN", "starting_structure": "a calculated one from the Alexandria database"}, "values": {"sites": {"Rh1": {"Vzz_1e21_V_per_m2": -0.72, "asymmetry": 0.0}, "Rh2": {"Vzz_1e21_V_per_m2": 0.21, "asymmetry": 0.35}, "Ir": {"Vzz_1e21_V_per_m2": -3.75, "asymmetry": 0.0, "Vzz_axis": "along c", "isotope": "191Ir", "quadrupole_coupling_size_MHz": 74.0, "highest_NQR_line_MHz": 37.0}, "Pt": {"Vzz_1e21_V_per_m2": 2.18, "asymmetry": 0.0}}}, "ground_state": {"method": "r²SCAN", "program": "dft", "energy_above_hull_meV_per_atom": 3, "magnetic_order": "none"}, "notes_on_the_results": {"notes": ["By Löwdin's projections in the DFT code, Ir's d orbitals hold 7.79 electrons, and dxy + dx²−y² − (dxz + dyz)/2 − dz² is −0.02, with z along the axis of Vzz. These counts move charge from anions to cations, so they compare only between sites with like neighbours, and to about 0.03 electron. A positive imbalance makes Vzz more positive, but uneven p orbitals, which aren't counted, often outweigh it.", "The gradient at Pt is what is left of large parts that cancel.", "The gradient at Ir is less sure than the known error says.", "At Rh1, Rh2 and Pt, a coarser mesh of k-points may change the gradient by up to a quarter, or by 0.04 × 10²¹ V/m² where it is small."]}, "run_times": {"this_property": ["r²SCAN single point with electric field gradients (8 atoms, 3,888 k-points): 2.7 min on 4 vCPUs (Intel Xeon).", "r²SCAN single point with electric field gradients on a coarser k-mesh as a check (8 atoms, 1,728 k-points): 25 s on 4 vCPUs (Intel Xeon).", "r²SCAN single point (8 atoms, 800 k-points): 21 s on 4 vCPUs (AMD EPYC).", "Together these used 14 vCPU-minutes."]}}